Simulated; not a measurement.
{"formula": "Ti2CrPtN", "space_group": "P4/mmm", "property": "orbital make-up of the electronic states", "method": {"name": "r²SCAN, with Löwdin's projections of the states", "program": "our DFT code", "known_error": "In our tests on 61 crystals, our DFT code and VASP agreed within 0.05 eV on a centre and 1 point on a share nine times in ten, but another choice of orbitals often changes a share by 10 to 60% of itself, and typically moves a centre by 0.1 eV, or by 0.3 for an early metal's d and 0.7 for a metal's p."}, "notes": ["Our DFT code projects the states on free atoms' orbitals, made orthogonal by Löwdin's method, and our own script averages over energy, so counts and shares are approximate.", "A shell's centre is the mean energy of the middle 80% of its filled states, over all its element's atoms, and its marks are the means around their 10% and 90% points. Its count includes its share of the bonds, so a formally empty shell has one too.", "What a shell has below the lowest energy that is counted, as in the 2s bands of N, O and F, is left out, so its count can be short.", "Energies are from the Fermi level, and states are counted down to −12 eV. A shell may have gaps between its marks, so its centre is a mean and needn't be a level. Weight in a distant band can pull a mark far out, and the centre too.", "Densities of states are of both spins, and are converged to about 5%, except beside narrow peaks and in dips. Those at the Fermi level are averaged over about 0.1 eV, so beside a steep edge they take in its tail.", "The rest of the states lies in shells that aren't named, such as most elements' outer s, or in no orbital, as between the atoms. Most metals' empty p shells aren't projected on, so their neighbours' counts and shares take in part of that weight.", "These states are calculated without spin–orbit coupling, which would split Pt 5d.", "The remaining notes are on the crystal's structure and ground state.", "r²SCAN can give a metal moments that are too large, or that the real one lacks, and can choose the wrong order.", "r²SCAN puts the magnetic metals Cr, Fe and Co too low in energy beside many of their compounds, so this crystal's energy above the hull may be too high."], "caution": "The crystal's structure or ground state is in some doubt; see the notes after the results.", "values": {"filled_shells": {"Ti 3d": {"electrons_per_atom": 2.7, "centre_eV": -2.72, "lower_mark_eV": -6.2, "upper_mark_eV": -0.4}, "Cr 3d": {"electrons_per_atom": 4.8, "centre_eV": -2.73, "lower_mark_eV": -5.9, "upper_mark_eV": -1.2}, "Pt 5d": {"electrons_per_atom": 8.9, "centre_eV": -3.94, "lower_mark_eV": -4.9, "upper_mark_eV": -2.4}, "N 2p": {"electrons_per_atom": 4.2, "centre_eV": -6.01, "lower_mark_eV": -7.4, "upper_mark_eV": -3.7}}, "states_at_the_fermi_level_per_eV_per_atom": 0.52, "mean_states_per_eV_per_atom_in_ranges_from_the_fermi_level": {"−1.5 to 0 eV": 0.49, "−0.3 to 0 eV": 0.41, "0 to 0.3 eV": 0.84, "0 to 1.5 eV": 1.09}, "shares_at_the_fermi_level_percent": {"Ti 3d": 67, "Cr 3d": 18, "Pt 5d": 8, "N 2p": 2, "the rest": 5}, "states_at_the_fermi_level_per_eV_per_atom_of_its_element": {"Ti 3d": 0.86, "Cr 3d": 0.47, "Pt 5d": 0.21, "N 2p": 0.057}}, "structure": {"cell": {"a": 4.088, "c": 3.918}, "sites": [["Ti", "2e", 0, 0.5, 0.5], ["Cr", "1a", 0, 0, 0], ["Pt", "1c", 0.5, 0.5, 0], ["N", "1b", 0, 0, 0.5]], "relaxed_in": "r²SCAN", "starting_structure": "a calculated one from the Alexandria database"}, "ground_state": {"method": "r²SCAN", "program": "our DFT code", "energy_above_hull_meV_per_atom": 61, "magnetic_order": "antiferromagnetic"}, "notes_on_the_results": {"notes": ["Within 1.5 eV of the Fermi level the density of states, per eV and atom and averaged over about 0.1 eV, is highest (1.42) at +0.75 eV. Within 1.5 eV of the Fermi level it is lowest (0.33) at −0.30 eV.", "The remaining notes are on the crystal's structure and ground state.", "In its magnetic order, a distortion strains the crystal by up to 0.4%, which is averaged out in the structure that is given."]}, "run_times": {"this_property": ["Our DFT code, r²SCAN single point with density of states (10 atoms, 324 k-points, 2,304-point k-mesh for the density of states, spin-polarised): 86 s on 16 vCPUs (Intel Xeon)."]}}